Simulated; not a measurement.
{"formula": "BaRhZnIn2", "space_group": "P4/mmm", "property": "electric field gradients and quadrupole couplings", "method": {"name": "r²SCAN", "program": "dft", "known_error": "In our tests on 74 crystals, none a known magnet or with a U, 83 quadrupole couplings lay typically 10% from the measured ones, but small ones can be far off, and in four salts with nearly degenerate d orbitals Fe's Mössbauer splittings were mostly 1.6 to 3 times too large."}, "notes": ["The gradients are for atoms at rest. Vzz is the tensor's principal value of largest size. A coupling is the size of eQVzz/h, for the isotope's tabulated quadrupole moment Q (Stone, IAEA, INDC(NDS)-0833, 2021).", "Spin–orbit coupling is left out, which can move the gradients at and beside In. In our tests it moved some heavy elements' by next to nothing, and Bi's in Bi₂Se₃ by over half.", "The gradients are those of the magnetic state, whose order, uneven filling of the orbitals or slight distortion can give a site a gradient or an asymmetry that the structure's symmetry forbids. Where it makes a site's atoms differ, the largest is given. An NQR line leaves out the hyperfine field of that order, which would split it."], "caution": "Some of these results are doubtful; see the notes after them.", "values": {"sites": {"Ba": {"Vzz_1e21_V_per_m2": -0.21, "asymmetry": 0.0, "isotope": "137Ba", "quadrupole_coupling_size_MHz": 1.22, "highest_NQR_line_MHz": 0.611}, "Rh": {"Vzz_1e21_V_per_m2": -1.32, "asymmetry": 0.0}, "Zn": {"Vzz_1e21_V_per_m2": -12.0, "asymmetry": 0.0, "isotope": "67Zn", "quadrupole_coupling_size_MHz": 35.5, "highest_NQR_line_MHz": 10.7}, "In": {"Vzz_1e21_V_per_m2": -29.2, "asymmetry": 0.05, "Vzz_axis": "at right angles to c (towards a neighbouring Rh)", "isotope": "115In", "quadrupole_coupling_size_MHz": 545, "highest_NQR_line_MHz": 90.8}}}, "structure": {"cell": {"a": 5.13, "c": 4.978}, "sites": [["Ba", "1a", 0, 0, 0], ["Rh", "1d", 0.5, 0.5, 0.5], ["Zn", "1c", 0.5, 0.5, 0], ["In", "2e", 0, 0.5, 0.5]], "relaxed_in": "r²SCAN", "starting_structure": "a calculated one from the Alexandria database"}, "ground_state": {"method": "r²SCAN", "program": "dft", "energy_above_hull_meV_per_atom": 104, "magnetic_order": "ferromagnetic", "kind_of_order_is_decided_in_this_method": false}, "notes_on_the_results": {"notes": ["Among the atoms of In, Vzz lies along 2 different directions.", "By Löwdin's projections, In's p orbital along the axis of Vzz holds 0.85 electrons, and the two across it 0.61 each on average. These counts move charge from anions to cations, so they compare only between sites with like neighbours, and to about 0.03 electron. In our tests such counts followed large changes of a gradient, but not always those of about 10%.", "At Ba, Rh and Zn, a coarser mesh of k-points may change the gradient by up to a quarter, or by 0.04 × 10²¹ V/m² where it is small.", "The remaining notes are on the crystal's structure and ground state.", "The magnetic order is undecided, since the lowest states are too close to rank with confidence. DFT often gives a metal weak moments that the real one lacks, so this one's may not be real."]}, "run_times": {"this_property": ["r²SCAN single point with electric field gradients (5 atoms, 3,042 k-points, spin-polarised): 40 s on 16 vCPUs (AMD EPYC).", "r²SCAN single point with electric field gradients (5 atoms, 1,400 k-points, spin-polarised): 83 s on 4 vCPUs (AMD EPYC).", "r²SCAN single point (5 atoms, 640 k-points, spin-polarised): 52 s on 4 vCPUs (AMD EPYC).", "Together these used 20 vCPU-minutes."]}}